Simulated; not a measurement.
{"formula": "Ba2SrRhO6", "space_group": "Fm-3m", "property": "magnetic ground state among collinear orders", "method": {"name": "r²SCAN", "program": "dft", "known_error": "On insulators without a U in our tests, it told rightly whether a magnet has a net moment or is an antiferromagnet in 124 of 135, missed measured ordered moments by 0.4 μB on average, and gave an order to 9 of 22 that really have none. Its competing phases and elements may have used any of our builds. Put on one zero, their energies agreed within 0.13 meV per atom in nine of ten, but about one magnetic run in fifty ended in another state."}, "notes": ["The moments are spins alone, and a site's is that within a sphere whose radius is about 0.4 of its atom's shortest bond. That holds only a third to three quarters of a 4d or 5d ion's spin."], "caution": "Some of these results are doubtful; see the notes after them.", "structure": {"cell": {"a": 8.545}, "sites": [["Ba", "8c", 0.25, 0.25, 0.25], ["Sr", "4a", 0, 0, 0], ["Rh", "4b", 0.5, 0.5, 0.5], ["O", "24e", 0.2759, 0, 0]], "relaxed_in": "r²SCAN", "starting_structure": "a calculated one from the Alexandria database"}, "values": {"magnetic_order": "antiferromagnetic", "kind_of_order_is_decided_in_this_method": true, "net_moment_μB_per_formula_unit": 0.0, "site_moments_μB": {"Rh": [1.29, -1.29], "O": [0.17, -0.17]}, "list_of_orders": [{"order": "the ground state's order (spins opposed in 2/3 of the Rh–Rh pairs at 6.04 Å)", "energy_meV_per_magnetic_atom": -37}, {"order": "spins opposed in half of the Rh–Rh pairs at 6.04 Å", "energy_meV_per_magnetic_atom": -29}, {"order": "parallel spins", "energy_meV_per_magnetic_atom": 0}, {"order": "no moments", "energy_meV_per_magnetic_atom": 609}]}, "ground_state": {"method": "r²SCAN", "program": "dft", "energy_above_hull_meV_per_atom": 10}, "notes_on_the_results": {"notes": ["By their coarse meshes of k-points, the list's energies can be several meV off.", "The crystal lies 10 meV per atom above another structure of this formula, one from Alexandria in space group P2_1/c.", "Spins are opposed in 2/3 of the Rh–Rh pairs at 6.04 Å and in none at 8.54 Å. The spins form alternating (100) layers, 4.3 Å apart. With its spins parallel, the net moment is 3.00 μB per formula unit, which counts the spin outside the spheres too.", "This is the lowest state found from four collinear starts. The list's distances and energies, per Rh, are from rougher runs with fewer k-points, on the structure relaxed from parallel spins. With the full k-points, and relaxed only where that promised a gain, this state lies 37 meV per Rh below parallel spins. Relaxing this order promised next to no gain, so its structure is the one to which the parallel start relaxed. In the list, the state at +609 is a metal.", "Without a U, the gap in r²SCAN of a compound with moments on an open d shell can be several times too narrow.", "The ground state leaves out spin–orbit coupling, which is strong on Rh, and can change or remove the moments, and with them the order and any gap."]}}